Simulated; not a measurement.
{"formula": "La4B4Br5", "space_group": "C2/m", "property": "optical response and colour of a metal", "method": {"name": "r²SCAN+rVV10", "program": "dft", "known_error": "In our tests on 21 metals, its reflectance near 633 nm missed the measured one by 4 percentage points in the median, but by 19 to 28 in copper, TiN and AuAl₂, and in an earlier test by 38 in VN."}, "notes": ["The spectrum is that of independent particles, without local fields or spin–orbit coupling. The free electrons' damping isn't calculated, but taken as 0.1 eV. The transitions between bands are smeared by 0.1 eV, and their lifetimes, which would smooth peaks and dips, are left out.", "A reflectance is a flat surface's at normal incidence, and the colour is that of its mirror reflection in daylight. They and ε are means over polarisations. The film is free-standing and has that mean ε, and the sunlight is AM1.5G. The sphere is far smaller than the wavelength, and a value for a range is a mean over photon energy. The dip is the lowest clear local minimum from 390 to 750 nm, and its place is only rough.", "The lowest plasmon is taken as the first energy at which ε₁ rises through zero with an ε₂ under 2, or under 5 if that zero is sharp. The strongest peak of energy loss can lie far higher."], "values": {"unscreened_plasma_energy_of_free_electrons_eV": 1.68, "least_unscreened_plasma_energy_over_polarisations_eV": 0.11, "polarisation_of_plasmon_and_onset": "in the direction in which the crystal conducts best", "lowest_plasmon_eV": 1.61, "interband_onset_eV": null, "width_of_clear_window_above_plasmon_eV": 0.0, "reflectance_percent": {"450 nm": 18, "550 nm": 30, "633 nm": 23, "650 nm": 22}, "permittivity_at_633_nm": {"ε1": 7.9, "ε2": 3.0}, "dip_in_reflectance": {"wavelength_nm": 430, "reflectance_percent": 16}, "interband_ε2": {"0.5 eV": 19, "0.75 eV": 4.4, "1 eV": 2.5, "1.25 eV": 1.8, "1.5 eV": 1.7, "2 eV": 3.4, "3 eV": 3.2, "5 eV": 3.2}, "colour_CIELAB": {"L*": 60, "a*": -14, "b*": 12, "C*": 19}, "sunlight_absorbed_by_an_opaque_piece_percent": 70, "daylight_through_a_10_nm_film_percent": 55, "width_of_hyperbolic_range_eV": 0.82, "absorption_of_a_small_sphere_in_water_um2_per_um3": {"400 to 700 nm": 13, "700 to 1350 nm": 10}, "mean_interband_ε2_from_800_to_2500_nm": 4.2}, "structure": {"cell": {"a": 18.247, "b": 4.296, "c": 19.122, "beta": 117.77}, "sites": [["La", "4i", 0.1157, 0, 0.3014], ["La", "4i", 0.1581, 0, 0.583], ["La", "4i", 0.3411, 0, 0.2248], ["La", "4i", 0.3722, 0, 0.8768], ["B", "4i", 0.1918, 0, 0.2136], ["B", "4i", 0.2734, 0, 0.3256], ["B", "8j", 0.233, 0.3154, 0.2702], ["Br", "2a", 0, 0, 0], ["Br", "2d", 0, 0.5, 0.5], ["Br", "4i", 0.0401, 0, 0.6666], ["Br", "4i", 0.22, 0, 0.9061], ["Br", "4i", 0.3332, 0, 0.5666], ["Br", "4i", 0.4955, 0, 0.1832]], "relaxed_in": "r²SCAN+rVV10", "starting_structure": "a measured one from the Crystallography Open Database"}, "ground_state": {"method": "r²SCAN+rVV10", "program": "dft", "energy_above_hull_meV_per_atom": 0, "magnetic_order": "none"}, "notes_on_the_results": {"notes": ["The free electrons' plasma energy is 1.68 eV (2.9 along b, 0.5 at 59° from c and 0.1 at 31° from a). The plasmon is given for light polarised in the direction in which the crystal conducts best. With the transitions between bands, the lowest plasmon lies at 1.61 eV, where that polarisation's ε₁ rises through zero and ε₂, with the free electrons' part, is 1.5.", "Up to 8 eV, the mean ε₂ of the transitions between bands has local peaks of 21 at 0.4 eV, 6.4 at 2.4 eV, 4.0 at 4.2 eV and 6.3 at 6.5 eV. For light polarised in the direction in which the crystal conducts best, the ε₂ of the transitions between bands is already over 1 at 0.3 eV, the lowest energy that is looked at, so no onset is given. It is over 1 at the plasmon, so no clear window, in which it would stay under 1, opens there.", "At 633 nm, by axis, ε is 3.5 + 1.5i along b, 7.8 + 1.9i at 16° from a and 13 + 5.4i at 43° from c. Depending on the polarisation, the reflectance runs from 12 to 34%, a contrast of 22 points.", "Between 0.5 and 5 eV, a small sphere of it in water absorbs with its most prominent peak at 1.31 eV, where its cross-section for each volume is 21 μm² per μm³ and ε is −3.3 + 2.4i for the polarisation that absorbs most. The sphere's plasmon needs ε₁ near −3.5 and a small ε₂.", "From 0.57 eV to 1.39 eV the crystal is hyperbolic: ε₁ is negative for one polarisation and positive for another, and in both larger in size than ε₂. The loss matters least at 0.96 eV, where ε is −13 + 5.5i along b and 9.1 + 0.81i nearly perpendicular to the ab plane. Its lower end is set by the negative ε₁, and just beyond it ε is −43 + 45i along b. Its upper end is set by the negative ε₁, and just beyond it ε is −2.2 + 2.3i along b.", "Its free electrons move almost only along one direction. Such a metal often opens a gap by a Peierls distortion, which needs a larger cell or less symmetry than the relaxation allows. r²SCAN+rVV10 misplaces the f levels of La, so the transitions from or to them are unreliable."]}, "run_times": {"this_property": ["r²SCAN+rVV10 single point with independent-particle optics (26 atoms, 120 k-points, 278 empty bands): 1.9 h on 16 vCPUs (AMD EPYC)."]}}